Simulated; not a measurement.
{"formula": "SrCaCu(PO4)2", "space_group": "P-1", "property": "band gap", "method": {"name": "HSE06, without phonons or spin–orbit coupling", "program": "dft", "known_error": "In our tests on nine magnetic oxides of copper, HSE06's gap was always wider than the measured one, by 1.4 eV on average."}, "notes": ["Whether the gap is direct is judged in the zone of the magnetic cell, which is twice as large as the crystal's primitive cell and folds its bands.", "Excitations within a partly filled d shell can absorb light far below this gap.", "The remaining notes are on the crystal's structure and ground state.", "r²SCAN can choose the wrong magnetic order, or give one to a crystal that really has none."], "values": {"band_gap_eV": 4.22, "gap_type": "direct", "least_direct_gap_eV": 4.22, "sizes_of_the_largest_moments_within_atomic_spheres_μB": {"Cu": 0.77}}, "structure": {"cell": {"a": 5.838, "b": 6.773, "c": 9.135, "alpha": 108.15, "beta": 103.42, "gamma": 98.05}, "sites": [["Sr", "2i", 0.2081, 0.193, 0.4263], ["Ca", "2i", 0.5209, 0.4195, 0.1681], ["Cu", "2i", 0.1482, 0.8427, 0.0405], ["P", "2i", 0.121, 0.585, 0.27], ["P", "2i", 0.3497, 0.0314, 0.7932], ["O", "2i", 0.0988, 0.4023, 0.1089], ["O", "2i", 0.0906, 0.4563, 0.6632], ["O", "2i", 0.1554, 0.9272, 0.8547], ["O", "2i", 0.1332, 0.7964, 0.2387], ["O", "2i", 0.2367, 0.9954, 0.6175], ["O", "2i", 0.3632, 0.5816, 0.3819], ["O", "2i", 0.4328, 0.082, 0.1865], ["O", "2i", 0.4538, 0.2689, 0.8979]], "relaxed_in": "r²SCAN", "starting_structure": "a calculated one from the Materials Project"}, "ground_state": {"method": "r²SCAN", "program": "dft", "energy_above_hull_meV_per_atom": 23, "band_gap_eV": 1.94, "magnetic_order": "antiferromagnetic"}, "run_times": {"this_property": ["HSE06 single point with band energies (52 atoms, 16 k-points, bands at 4 k-points, spin-polarised): 3.4 min on 32 vCPUs (AMD EPYC)."]}}